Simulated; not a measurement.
{"formula": "Sc3ZnGa2", "space_group": "P-3m1", "property": "orbital make-up of the electronic states", "method": {"name": "r²SCAN, with Löwdin's projections of the states", "program": "our DFT code", "known_error": "In our tests on 61 crystals, our DFT code and VASP agreed within 0.05 eV on a centre and 1 point on a share nine times in ten, but another choice of orbitals often changes a share by 10 to 60% of itself, and typically moves a centre by 0.1 eV, or by 0.3 for an early metal's d and 0.7 for a metal's p."}, "notes": ["Our DFT code projects the states on free atoms' orbitals, made orthogonal by Löwdin's method, and our own script averages over energy, so counts and shares are approximate.", "A shell's centre is the mean energy of the middle 80% of its filled states, over all its element's atoms, and its marks are the means around their 10% and 90% points. Its count includes its share of the bonds, so a formally empty shell has one too.", "In our tests against measurement (in arXiv:1505.05245 and arXiv:2007.11150), r²SCAN put the d states of Zn and Cd 1.6 to 3.2 eV too high.", "Energies are from the Fermi level, and states are counted down to −17 eV. A shell may have gaps between its marks, so its centre is a mean and needn't be a level. Weight in a distant band can pull a mark far out, and the centre too.", "Densities of states are of both spins, and are converged to about 5%, except beside narrow peaks and in dips. Those at the Fermi level are averaged over about 0.1 eV, so beside a steep edge they take in its tail.", "The rest of the states lies in shells that aren't named, such as most elements' outer s, or in no orbital, as between the atoms. Most metals' empty p shells aren't projected on, so their neighbours' counts and shares take in part of that weight.", "The d shell of Sc is wide enough to take in part of the neighbours' states, so its weight in the filled states and at the Fermi level can be too high."], "values": {"filled_shells": {"Sc 3d": {"electrons_per_atom": 2.0, "centre_eV": -1.8, "lower_mark_eV": -5.5, "upper_mark_eV": -0.2}, "Zn 3d": {"electrons_per_atom": 9.9, "centre_eV": -7.45, "lower_mark_eV": -7.6, "upper_mark_eV": -7.3}, "Ga 4s": {"electrons_per_atom": 1.3, "centre_eV": -6.69, "lower_mark_eV": -8.2, "upper_mark_eV": -3.8}, "Ga 4p": {"electrons_per_atom": 2.7, "centre_eV": -2.46, "lower_mark_eV": -5.7, "upper_mark_eV": -0.9}}, "states_at_the_fermi_level_per_eV_per_atom": 0.52, "mean_states_per_eV_per_atom_in_ranges_from_the_fermi_level": {"−1.5 to 0 eV": 0.53, "−0.3 to 0 eV": 0.59, "0 to 0.3 eV": 0.48, "0 to 1.5 eV": 0.92}, "shares_at_the_fermi_level_percent": {"Sc 3d": 81, "Ga 4p": 9, "Ga 4s": 1, "the rest": 9}, "states_at_the_fermi_level_per_eV_per_atom_of_its_element": {"Sc 3d": 0.85, "Zn 3d": 0.015, "Ga 4s": 0.019, "Ga 4p": 0.14}}, "structure": {"cell": {"a": 4.714, "c": 11.551}, "sites": [["Sc", "2c", 0, 0, 0.2504], ["Sc", "2d", "1/3", "2/3", 0.0824], ["Sc", "2d", "1/3", "2/3", 0.5819], ["Zn", "2d", "1/3", "2/3", 0.3321], ["Ga", "1a", 0, 0, 0], ["Ga", "1b", 0, 0, 0.5], ["Ga", "2d", "1/3", "2/3", 0.8274]], "relaxed_in": "r²SCAN", "starting_structure": "a calculated one from the Alexandria database"}, "ground_state": {"method": "r²SCAN", "program": "our DFT code", "energy_above_hull_meV_per_atom": 22, "magnetic_order": "none"}, "notes_on_the_results": {"notes": ["Within 1.5 eV of the Fermi level the density of states, per eV and atom and averaged over about 0.1 eV, is highest (1.48) at +1.05 eV. Within 1.5 eV of the Fermi level it is lowest (0.37) at +0.50 eV."]}, "run_times": {"this_property": ["Our DFT code, r²SCAN single point with density of states (12 atoms, 243 k-points, 1,536-point k-mesh for the density of states): 19 s on 16 vCPUs (AMD EPYC)."]}}